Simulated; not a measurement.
{"subject": "A step of wet etching: the Ge–Ge bond of Ge(GeH₃)₂F–GeH₃, attacked in water by H₂O₂, as an oxidant, with 3 further water molecules", "context": "The cluster is a free molecule that stands for one site of germanium, with no lattice to hold it. The etchant is met in peroxide baths. Clusters and etchants are crossed systematically, so this needn't be a workable etch, and one step's rate isn't a film's etch rate.", "cluster_smiles": "[F][Ge:1]([GeH3])([GeH3])[GeH3:2]", "etchant_smiles": "[OH:3][OH:4]", "numbered_atoms": "1 is the centre, 2 leaves it, and 3 or an atom like it attacks, and parts from 4. Protons on N, O, S and halogens are free to move, so the names are of the starting forms.", "total_charge": 0, "method": {"search": "A learned potential (OrbMol-v2), with a correction for the solvent that we fitted to DFT, searched at random for the complexes, intermediates and saddles, with protons passing directly or by way of the other molecules. It kept only paths on which the named etchant breaks the named bond, though a water may bind the centre too, and which leave the cluster's other bonds whole. So an attack by another of the molecules, on another bond or on a capping group may be faster. Most of that search ran on a quicker network that we taught to copy the potential, which then refined the lowest. All structures are closed shells, so no path by way of radicals, or of the solid's own electrons and holes, was searched.", "structures_and_vibrations": "B3LYP-D4 in PySCF, in a C-PCM continuum of water with SMD's radii (but at least 2 Å for metals), then converged the lowest candidates, followed each saddle downhill to both its ends by relaxations in short steps, and gave the vibrations, by differences of its forces. Its basis is def2-SVP on H to F, and def2-TZVP on heavier atoms without the main groups' f functions, with diffuse functions on N, chalcogens and halogens. Every structure, vibration and energy here is from DFT or beyond. ", "energies": "Final energies are single points by PySCF, in the def2-TZVPD basis with density fitting, in SMD's continuum of water at 25 °C, with SMD18's radii for Br and I and at least 2 Å for each metal. Elements past Kr have def2's scalar-relativistic core potentials, and there is no other relativity, no spin–orbit coupling and no counterpoise correction. The second continuum is C-PCM, with 1.2 times the van der Waals radii (1.32 Å for H, and at least 2.4 Å for metals) and no surface tensions. The values in a vacuum are on the same structures. There most ions with two or more negative charges don't bind their last electrons, which only the basis holds in. CCSD(T) is a composite estimate of its basis limit in a vacuum, with ωB97M-V's solvation energy added: Hartree–Fock in quadruple zeta, MP2's correlation extrapolated from triple and quadruple zeta (both by PySCF), and Psi4's DLPNO-CCSD(T) less its local MP2 in triple zeta, with its normal cut-offs, but for a tight one on pairs and looser ones on triples. The bases are jun-cc-pV(n+d)Z for H, B to F and Al to Cl, cc-pwCVnZ for the d block, and aug-cc-pwCVnZ less its highest diffuse shell for the heavier p block, with core potentials from Cu on. The d block's outer cores and the heavier p block's d shells are correlated, and other cores are frozen. On 14 small reactions of ours, the local approximation was 0.014 eV (0.6% of their mean size) from canonical CCSD(T) on average, and at most 0.04 eV (3%), and bound every complex a little too weakly.", "charges_and_bond_orders": "Charges, Wiberg's bond orders (both in intrinsic atomic orbitals) and frontier levels are ωB97M-V's in SMD. Atoms are numbered by their lines in that point's own structure, and angles are in degrees.", "free_energies": "A free energy adds to each method's energy the zero-point and thermal terms of a rigid rotor and harmonic oscillator, with Grimme's free-rotor entropy for soft modes, at 1 mol/L. Each state is the lowest arrangement that was found for it, with no symmetry number or entropy of conformers, so values are for one bond. Changes of conformer and of hydrogen bonds, the moves of protons away from an intermediate's centre or within the reactants' and products' complexes, and a metal's uptake of water are all taken to be fast.", "barriers_and_rates": "The barrier is the largest rise in free energy along the path, from the separate reactants, their complex, or any intermediate that is reached before that rise's top. B3LYP-D4, with estimated thermal terms, judges which minima off the path are so reached. But where such a minimum seemed deep enough to raise the barrier, and its way in lay within about 30 kJ/mol of that top, ωB97M-V at 25 °C settles it for all methods. Every method's barrier is along the path that is lowest by ωB97M-V, which needn't be its own lowest. Rates are Eyring's, with no tunnelling or recrossing. The continuum is that of pure water at 25 °C at every temperature, which is a rough stand-in for a hot or concentrated bath, and its own entropy is counted in the energy. Bringing molecules together costs a gas's entropy here, so a barrier from the separate reactants probably grows too fast with temperature, by roughly 15 kJ/mol in 100 K, and these rates give no reliable activation energy."}, "known_errors": "These calculations missed their check against measurements, in every method. On 31 measured rates of molecules in water, ωB97M-V's barriers are 13 kJ/mol (17%) off on average, which is over a hundredfold in rate. It orders 49 of 53 clearly different pairs of molecules' rates rightly, but its differences are about as far off as the measured ones are large. Against 19 etch rates of Si, Ge and their compounds, each taken as one site's barrier, it's 27 kJ/mol (30%) off, and orders only 16 of 21 clear pairs rightly, so it doesn't predict selectivities. Its 22 activation energies are 30 kJ/mol (51%) too low on average. No molecule tested an oxidation, fluoride's attack on Si, or any bond of Si or Ge but Si–O, and nothing tested HfO₂, ZrO₂, a low-k film or any III–V compound but AlN. For bonds of Ge, ωB97M-V rightly makes SiGe slower than Si in TMAH, but with a barrier 40 kJ/mol (46%) too high. That of Ge in H₂O₂ is 57 (83%) too high, which wrongly makes it slower than Si there, though it really etches far faster. In our oxidations by peroxides, ωB97M-V is on average 14 kJ/mol (about 12% of the barrier) above CCSD(T) at 100 highest saddles whose O–O is over 1.7 Å, by up to 49, but on average level with it at 292 shorter ones. So a barrier with a long O–O is probably too high, and its choice between two mechanisms with unlike O–O lengths is unreliable. The products' complex is the lowest oxidised form that was found, which may lie further steps beyond the last saddle. In our own tests, three new searches in place of the one, with an earlier and less thorough way of following them up, moved 102 barriers by 4 kJ/mol (6%) on average, 13 of them by over 10, and by at most 26. Converging and vibrating the structures again in a triple-zeta basis on every atom moved 21 smaller cases' barriers by 1.2 kJ/mol (1.4%) on average, and by at most 4. The forces leave out the grid's response. Adding it, on a finer grid, moved 34 structures' free energies by 0.3 kJ/mol on average (0.4% of a typical barrier), and by at most 3.", "separate_reactants": {"about": "The zero of every level is the cluster alone at 1 mol/L, and the etchant together with its waters at 1 mol/L, each in the continuum.", "cluster": {"centre": "Ge2", "centre's_charge": 0.51, "centre's_neighbours": [{"atoms": "Ge2–Ge5", "group": "GeH₃, which leaves", "length_ang": 2.447, "bond_order": 0.96, "charge": 0.28}, {"atoms": "Ge2–F1", "group": "F", "length_ang": 1.838, "bond_order": 0.57, "charge": -0.61, "hydrogen_bonds_accepted": 0, "angle_from_the_leaving_atom": 104}, {"atoms": "Ge2–Ge3", "group": "GeH₃", "length_ang": 2.446, "bond_order": 0.96, "charge": 0.28, "angle_from_the_leaving_atom": 114}, {"atoms": "Ge2–Ge4", "group": "GeH₃", "length_ang": 2.446, "bond_order": 0.96, "charge": 0.28, "angle_from_the_leaving_atom": 115}], "highest_filled_eV": -9.252, "lowest_empty_eV": 0.927}, "etchant_with_its_waters": {"molecules": "H₂O₂ + 3 H₂O", "highest_filled_eV": -10.452}}, "mechanism": "oxidation in several steps", "lowest_path_found": [{"point": "the reactants' complex", "molecules": "Ge₄H₉F + H₂O₂ + 3 H₂O", "free_energy_at_25_C_kJ_per_mol": {"ωB97M-V": 27.5, "PBE0-D3(BJ)": 25.8, "r²SCAN-D4": 24.7, "LC-ωPBE-D3(BJ)": 29.6, "ωB97M-V in C-PCM": 48.6}, "energy_without_thermal_terms_by_ωB97M-V_kJ_per_mol": -35.0, "centre": "Ge2", "centre's_charge": 0.47, "centre's_neighbours": [{"atoms": "Ge2–Ge5", "group": "GeH₃, which leaves", "length_ang": 2.448, "bond_order": 0.96, "charge": 0.29}, {"atoms": "Ge2–F1", "group": "F", "length_ang": 1.869, "bond_order": 0.53, "charge": -0.56, "hydrogen_bonds_accepted": 2, "angle_from_the_leaving_atom": 103}, {"atoms": "Ge2–Ge3", "group": "GeH₃", "length_ang": 2.446, "bond_order": 0.96, "charge": 0.3, "angle_from_the_leaving_atom": 115}, {"atoms": "Ge2–Ge4", "group": "GeH₃", "length_ang": 2.451, "bond_order": 0.96, "charge": 0.29, "angle_from_the_leaving_atom": 116}]}, {"point": "saddle 1", "what": "Between the two ends of its descents, Ge2–O6 forms, H22 moves from O6 to O8 and H25 moves from O8 to O9.", "unstable_mode_per_cm": "272i", "that_mode_mostly_changes": ["O8–H25", "O9–H25"], "free_energy_at_25_C_kJ_per_mol": {"ωB97M-V": 77.0, "PBE0-D3(BJ)": 71.1, "r²SCAN-D4": 58.0, "LC-ωPBE-D3(BJ)": 75.1, "ωB97M-V in C-PCM": 81.7}, "energy_without_thermal_terms_by_ωB97M-V_kJ_per_mol": 22.1, "note": "By ωB97M-V, with the thermal terms, it lies under a neighbouring minimum, and so is no barrier from that side.", "centre": "Ge2", "centre's_charge": 0.5, "centre's_neighbours": [{"atoms": "Ge2–Ge5", "group": "GeH₃, which leaves", "length_ang": 2.442, "bond_order": 0.96, "charge": 0.27}, {"atoms": "Ge2–F1", "group": "F", "length_ang": 1.965, "bond_order": 0.39, "charge": -0.7, "hydrogen_bonds_accepted": 0, "angle_from_the_leaving_atom": 93}, {"atoms": "Ge2–Ge3", "group": "GeH₃", "length_ang": 2.45, "bond_order": 0.95, "charge": 0.26, "angle_from_the_leaving_atom": 119}, {"atoms": "Ge2–Ge4", "group": "GeH₃", "length_ang": 2.441, "bond_order": 0.96, "charge": 0.27, "angle_from_the_leaving_atom": 122}, {"atoms": "Ge2–O6", "group": "O(O)", "length_ang": 2.191, "bond_order": 0.32, "charge": -0.48, "hydrogen_bonds_accepted": 2, "angle_from_the_leaving_atom": 89}], "other_changing_bonds": [{"atoms": "O6–H22", "length_ang": 1.543, "bond_order": 0.18}, {"atoms": "O8–H22", "length_ang": 1.027, "bond_order": 0.66}, {"atoms": "O8–H25", "length_ang": 1.305, "bond_order": 0.34}, {"atoms": "O9–H25", "length_ang": 1.134, "bond_order": 0.5}], "other_imaginary_modes_counted_as_real_per_cm": ["18i"]}, {"point": "intermediate 1", "what": "an adduct", "molecules": "Ge₄H₁₀O₂F⁻ + H₃O⁺ + 2 H₂O", "free_energy_at_25_C_kJ_per_mol": {"ωB97M-V": 78.7, "PBE0-D3(BJ)": 73.6, "r²SCAN-D4": 60.6, "LC-ωPBE-D3(BJ)": 77.6, "ωB97M-V in C-PCM": 83.3}, "energy_without_thermal_terms_by_ωB97M-V_kJ_per_mol": 21.1, "centre": "Ge2", "centre's_charge": 0.5, "centre's_neighbours": [{"atoms": "Ge2–Ge5", "group": "GeH₃, which leaves", "length_ang": 2.442, "bond_order": 0.95, "charge": 0.27}, {"atoms": "Ge2–F1", "group": "F", "length_ang": 1.97, "bond_order": 0.39, "charge": -0.7, "hydrogen_bonds_accepted": 0, "angle_from_the_leaving_atom": 92}, {"atoms": "Ge2–Ge3", "group": "GeH₃", "length_ang": 2.441, "bond_order": 0.96, "charge": 0.27, "angle_from_the_leaving_atom": 122}, {"atoms": "Ge2–Ge4", "group": "GeH₃", "length_ang": 2.45, "bond_order": 0.95, "charge": 0.26, "angle_from_the_leaving_atom": 119}, {"atoms": "Ge2–O6", "group": "O(O)", "length_ang": 2.175, "bond_order": 0.33, "charge": -0.49, "hydrogen_bonds_accepted": 2, "angle_from_the_leaving_atom": 89}]}, {"point": "saddle 2", "what": "Between the two ends of its descents, Ge5–O6 forms, Ge2–Ge5 breaks and O6–O7 breaks.", "unstable_mode_per_cm": "513i", "that_mode_mostly_changes": ["O6–O7", "Ge5–O6"], "free_energy_at_25_C_kJ_per_mol": {"ωB97M-V": 133.7, "PBE0-D3(BJ)": 123.4, "r²SCAN-D4": 88.5, "LC-ωPBE-D3(BJ)": 155.9, "ωB97M-V in C-PCM": 137.1}, "energy_without_thermal_terms_by_ωB97M-V_kJ_per_mol": 80.0, "centre": "Ge2", "centre's_charge": 0.61, "centre's_neighbours": [{"atoms": "Ge2–Ge5", "group": "GeH₃, which leaves", "length_ang": 2.543, "bond_order": 0.73, "charge": 0.29}, {"atoms": "Ge2–F1", "group": "F", "length_ang": 1.944, "bond_order": 0.41, "charge": -0.68, "hydrogen_bonds_accepted": 0, "angle_from_the_leaving_atom": 85}, {"atoms": "Ge2–Ge3", "group": "GeH₃", "length_ang": 2.442, "bond_order": 0.95, "charge": 0.26, "angle_from_the_leaving_atom": 117}, {"atoms": "Ge2–Ge4", "group": "GeH₃", "length_ang": 2.44, "bond_order": 0.95, "charge": 0.26, "angle_from_the_leaving_atom": 121}, {"atoms": "Ge2–O6", "group": "O(O)", "length_ang": 1.988, "bond_order": 0.48, "charge": -0.5, "hydrogen_bonds_accepted": 1, "angle_from_the_leaving_atom": 69}], "other_changing_bonds": [{"atoms": "Ge5–O6", "length_ang": 2.594, "bond_order": 0.19}, {"atoms": "O6–O7", "length_ang": 1.691, "bond_order": 0.69}]}, {"point": "the products' complex", "molecules": "Ge₄H₉OF + 4 H₂O", "free_energy_at_25_C_kJ_per_mol": {"ωB97M-V": -348.5, "PBE0-D3(BJ)": -332.9, "r²SCAN-D4": -343.2, "LC-ωPBE-D3(BJ)": -345.7, "ωB97M-V in C-PCM": -327.5}, "energy_without_thermal_terms_by_ωB97M-V_kJ_per_mol": -407.6, "centre": "Ge2", "centre's_charge": 0.94, "centre's_neighbours": [{"atoms": "Ge2–Ge5", "group": "GeH₃(O), which leaves", "length_ang": 3.288, "bond_order": 0, "charge": 0.81}, {"atoms": "Ge2–F1", "group": "F", "length_ang": 1.832, "bond_order": 0.56, "charge": -0.58, "hydrogen_bonds_accepted": 1}, {"atoms": "Ge2–Ge3", "group": "GeH₃", "length_ang": 2.45, "bond_order": 0.94, "charge": 0.29}, {"atoms": "Ge2–Ge4", "group": "GeH₃", "length_ang": 2.455, "bond_order": 0.93, "charge": 0.28}, {"atoms": "Ge2–O6", "group": "O(Ge)", "length_ang": 1.813, "bond_order": 0.76, "charge": -0.88, "hydrogen_bonds_accepted": 2}]}], "barrier": {"at_25_C_kJ_per_mol": {"ωB97M-V": 133.7, "PBE0-D3(BJ)": 123.4, "r²SCAN-D4": 88.5, "LC-ωPBE-D3(BJ)": 155.9, "ωB97M-V in C-PCM": 137.1}, "range_over_the_methods_kJ_per_mol": 67.4, "that_range_as_percent_of_ωB97M-V's_barrier": 50, "by_ωB97M-V_it_runs": "from the separate reactants to saddle 2", "its_parts_by_ωB97M-V_kJ_per_mol": {"energy_in_a_vacuum": 50.1, "the_continuum": 29.9, "zero_point_energy": 0.1, "thermal_enthalpy": 0.8, "minus_T_times_entropy": 52.9}, "the_same_rise_by_the_structures'_B3LYP-D4_kJ_per_mol": 118.6}, "rates": [{"celsius": 25, "barrier_by_ωB97M-V_kJ_per_mol": 133.7, "log10_of_the_rate_per_second_with_1_mol_per_L_of_etchant": {"ωB97M-V": -10.6, "PBE0-D3(BJ)": -8.8, "r²SCAN-D4": -2.7, "LC-ωPBE-D3(BJ)": -14.5, "ωB97M-V in C-PCM": -11.2}, "log10_of_the_dilute_rate_constant_from_the_separate_reactants_by_ωB97M-V_L_per_mol_s": -10.6}, {"celsius": 80, "barrier_by_ωB97M-V_kJ_per_mol": 144.0, "log10_of_the_rate_per_second_with_1_mol_per_L_of_etchant": {"ωB97M-V": -8.4, "PBE0-D3(BJ)": -6.9, "r²SCAN-D4": -1.7, "LC-ωPBE-D3(BJ)": -11.7, "ωB97M-V in C-PCM": -8.9}}], "net_reaction": {"about": "That bond's reaction with the neutral reagent, between separate molecules in the continuum with no explicit water, each at 1 mol/L but for water, which is pure. The path's own products may differ from these, as by taking up water. Against eight measured equilibria, ωB97M-V's net reactions are 28 kJ/mol (109%) too favourable for the four in which HF replaces a borate's OH, and 6 (47%) off on average for the rest.", "smiles": "OO + [F][Ge]([GeH3])([GeH3])[GeH3] >> O + [F][Ge]([GeH3])([GeH3])[O][GeH3]", "free_energy_at_25_C_kJ_per_mol": {"ωB97M-V": -366.3, "PBE0-D3(BJ)": -349.1, "r²SCAN-D4": -360.2, "LC-ωPBE-D3(BJ)": -363.7, "CCSD(T)": -371.9, "ωB97M-V in C-PCM": -361.5}, "energy_without_thermal_terms_by_ωB97M-V_kJ_per_mol": -378.4}, "starts_in_the_search": 8558, "series": ["Ge–GeH₃, with F or GeH₃ on the centre, in which what changes is the number of GeH₃ groups on the centre", "MF with three M′H₃ groups, one of which leaves, in which what changes is the elements M and M′", "Ge(GeH₃)₂F–GeH₃ with each etchant"], "structures_ang": {"the separate cluster": ["F 1.249 -1.883 0.340", "Ge 0.244 -0.369 0.066", "Ge -1.740 -1.193 -1.103", "Ge 1.712 1.050 -1.282", "Ge -0.183 0.462 2.327", "H -2.492 -2.213 -0.225", "H -1.338 -1.865 -2.431", "H -2.669 0.000 -1.400", "H 3.012 1.353 -0.511", "H 2.061 0.346 -2.608", "H 0.983 2.373 -1.587", "H 1.146 0.768 3.044", "H -1.016 1.755 2.228", "H -0.970 -0.585 3.141"], "the reactants' complex": ["F 0.499 1.373 -0.296", "Ge 1.609 -0.013 0.285", "Ge 3.820 0.852 -0.306", "Ge 1.147 -0.107 2.690", "Ge 0.855 -1.934 -1.032", "O -3.350 0.668 -1.277", "O -3.485 -0.757 -1.085", "O -2.360 -1.034 1.375", "O -1.963 1.673 1.022", "O -1.022 0.942 -2.573", "H 4.879 -0.181 0.121", "H 3.907 1.080 -1.827", "H 4.074 2.182 0.429", "H 0.511 1.225 3.129", "H 0.194 -1.270 3.015", "H 2.477 -0.314 3.440", "H -0.569 -2.350 -0.626", "H 0.883 -1.585 -2.532", "H 1.827 -3.098 -0.758", "H -2.512 0.738 -1.819", "H -3.067 -0.903 -0.191", "H -1.511 -1.498 1.306", "H -2.117 -0.079 1.436", "H -2.544 1.490 0.254", "H -1.067 1.683 0.635", "H -0.706 0.127 -2.991", "H -0.409 1.090 -1.823"], "saddle 1": ["F 0.825 0.068 -3.469", "Ge 0.150 -0.254 -1.652", "Ge 0.930 1.917 -0.828", "Ge 1.611 -2.194 -1.399", "Ge -2.158 -0.466 -2.418", "O -0.553 -0.559 0.401", "O -1.418 -1.715 0.531", "O -1.657 1.335 1.725", "O 0.142 1.373 3.362", "O 1.271 -0.655 2.307", "H 1.708 1.788 0.498", "H -0.258 2.874 -0.578", "H 1.863 2.578 -1.866", "H 1.184 -3.096 -0.219", "H 1.620 -3.055 -2.681", "H 3.062 -1.732 -1.132", "H -3.148 0.076 -1.367", "H -2.350 0.344 -3.721", "H -2.539 -1.931 -2.727", "H 2.140 -0.468 1.920", "H -0.786 -2.455 0.581", "H -1.293 0.582 1.129", "H -1.659 2.132 1.170", "H 0.686 2.176 3.280", "H -0.713 1.441 2.620", "H 0.705 0.583 3.002", "H 0.633 -0.690 1.529"], "intermediate 1": ["F 0.841 -0.025 -3.513", "Ge 0.196 -0.291 -1.670", "Ge 1.688 -2.204 -1.399", "Ge 0.972 1.917 -0.944", "Ge -2.118 -0.553 -2.403", "O -0.471 -0.525 0.387", "O -1.306 -1.694 0.578", "O -1.695 1.449 1.581", "O 0.097 1.516 3.304", "O 1.281 -0.443 2.317", "H 1.612 -3.147 -2.620", "H 1.357 -3.031 -0.134", "H 3.150 -1.720 -1.272", "H 1.737 1.852 0.395", "H 1.915 2.526 -2.004", "H -0.216 2.887 -0.752", "H -3.105 -0.003 -1.353", "H -2.339 0.225 -3.721", "H -2.481 -2.030 -2.674", "H 0.662 -0.543 1.521", "H -0.658 -2.418 0.638", "H -1.301 0.687 1.043", "H -1.661 2.222 0.995", "H -0.262 1.291 4.180", "H -0.714 1.566 2.610", "H 2.145 -0.198 1.949", "H 0.673 0.689 2.958"], "saddle 2": ["F -2.985 -1.195 -1.492", "Ge -1.423 -0.310 -0.746", "Ge -2.616 1.603 0.192", "Ge -0.247 -0.136 -2.878", "Ge -1.198 -2.381 0.712", "O 0.168 -0.192 0.440", "O 1.062 1.243 0.470", "O 2.245 -1.789 -0.571", "O 0.234 2.157 2.765", "O 3.488 0.333 0.563", "H -2.707 1.460 1.728", "H -1.861 2.912 -0.117", "H -4.045 1.712 -0.379", "H -1.204 0.313 -4.003", "H 0.349 -1.506 -3.268", "H 0.910 0.879 -2.776", "H -1.197 -3.547 -0.301", "H -0.055 -2.612 1.714", "H -2.531 -2.383 1.492", "H 1.453 -1.282 -0.275", "H 2.029 0.920 0.543", "H 3.279 -0.496 0.064", "H 2.176 -1.811 -1.538", "H -0.733 2.058 2.775", "H 0.544 1.619 3.512", "H 0.779 1.590 1.381", "H 4.086 0.840 -0.009"], "the products' complex": ["F 0.998 -1.941 -1.307", "Ge -0.453 -0.849 -1.069", "Ge 0.158 1.308 -2.055", "Ge -2.352 -2.209 -1.825", "Ge -0.973 -1.806 2.034", "O -0.418 -0.635 0.731", "O 2.071 0.412 1.559", "O -1.195 1.982 1.295", "O 3.419 -0.616 -0.641", "O 1.307 3.110 1.461", "H 0.529 1.067 -3.528", "H -1.075 2.223 -1.964", "H 1.340 1.920 -1.291", "H -2.377 -2.148 -3.361", "H -2.166 -3.658 -1.347", "H -3.643 -1.608 -1.246", "H 0.163 -2.819 2.231", "H -1.193 -0.909 3.257", "H -2.263 -2.461 1.521", "H 1.204 0.038 1.288", "H 1.919 1.384 1.540", "H -0.956 1.043 1.113", "H -1.663 2.270 0.496", "H 2.680 -1.144 -0.994", "H 3.021 -0.186 0.152", "H 0.373 2.795 1.369", "H 1.543 3.437 0.580"]}, "run_times": ["search by a learned potential (OrbMol-v2) plus a model of solvation (27 atoms): 665 s on 32 vCPUs (Intel Xeon).", "convergence of saddles, with the descents to their ends, by B3LYP-D4 in C-PCM water, in PySCF, 4 runs (27 atoms): 671 to 2,479 s each on 16 vCPUs (AMD EPYC, Intel Xeon).", "relaxation of the lowest candidates by B3LYP-D4 in C-PCM water, in PySCF, 3 runs (27 atoms): 777 to 856 s each on 16 vCPUs (AMD EPYC, Intel Xeon).", "vibrations by B3LYP-D4 in C-PCM water, in PySCF, 5 runs (27 atoms): 755 to 1,795 s each on 32 vCPUs (AMD EPYC, Intel Xeon).", "search by a learned potential (OrbMol-v2) plus a model of solvation, 3 runs (13 to 15 atoms): 25 to 121 s each on 16 vCPUs (AMD EPYC, Intel Xeon).", "relaxation of the lowest candidates by B3LYP-D4 in C-PCM water, in PySCF, 2 runs (14 to 15 atoms): 65 to 295 s each on 8 vCPUs (AMD EPYC).", "vibrations by B3LYP-D4 in C-PCM water, in PySCF, 2 runs (14 to 15 atoms): 234 to 294 s each on 16 vCPUs (Intel Xeon).", "relaxation of the lowest candidates by B3LYP-D4 in C-PCM water, in PySCF, 3 runs (3 to 13 atoms): 17 to 130 s each on 4 vCPUs (AMD EPYC).", "vibrations by B3LYP-D4 in C-PCM water, in PySCF, 3 runs (3 to 13 atoms): 7 to 184 s each on 4 vCPUs (AMD EPYC, Intel Xeon).", "search by a learned potential (OrbMol-v2) plus a model of solvation, 2 runs (3 to 4 atoms): 10 to 60 s each on 4 vCPUs (AMD EPYC).", "def2-TZVPD single points in PySCF, in four functionals in SMD water, and in ωB97M-V also in C-PCM and a vacuum, 5 runs (27 atoms): 731 to 846 s each on 8 vCPUs (AMD EPYC, Intel Xeon).", "def2-TZVPD single points in PySCF, in four functionals in SMD water, and in ωB97M-V also in C-PCM and a vacuum, 5 runs (3 to 15 atoms): 18 to 375 s each on 4 vCPUs (AMD EPYC, Intel Xeon)."]}